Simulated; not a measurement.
{"formula": "MgV6O15", "space_group": "Cm", "property": "electric field gradients and quadrupole couplings", "method": {"name": "r²SCAN+U (U = 1 eV on V)", "program": "dft", "known_error": "In our tests on 74 crystals, none a known magnet or with a U, 83 quadrupole couplings lay typically 10% from the measured ones, but small ones can be far off, and in four salts with nearly degenerate d orbitals Fe's Mössbauer splittings were mostly 1.6 to 3 times too large."}, "notes": ["The gradients are for atoms at rest. Vzz is the tensor's principal value of largest size. A coupling is the size of eQVzz/h, for the isotope's tabulated quadrupole moment Q (Stone, IAEA, INDC(NDS)-0833, 2021). A site's number counts its element's sites in the structure's order.", "The gradients are those of the magnetic state, whose order, uneven filling of the orbitals or slight distortion can give a site a gradient or an asymmetry that the structure's symmetry forbids. Where it makes a site's atoms differ, the largest is given. An NQR line leaves out the hyperfine field of that order, which would split it.", "The remaining notes are on the crystal's structure and ground state.", "r²SCAN+U can choose the wrong magnetic order, or give one to a crystal that really has none.", "A U can give moments to a compound with one d electron that really has none, as it does the metal SrVO₃, and VO₂, whose ions really pair."], "caution": "Some of these results are doubtful; see the notes after them.", "values": {"sites": {"Mg": {"Vzz_1e21_V_per_m2": -1.04, "asymmetry": 0.71, "isotope": "25Mg", "quadrupole_coupling_size_MHz": 5.02, "highest_NQR_line_MHz": 1.39}, "V1": {"Vzz_1e21_V_per_m2": 3.05, "asymmetry": 0.12, "Vzz_axis": "at 55° to its shortest bond (to O)", "isotope": "51V", "quadrupole_coupling_size_MHz": 3.84, "highest_NQR_line_MHz": 0.822}, "V2": {"Vzz_1e21_V_per_m2": 1.74, "asymmetry": 0.85, "Vzz_axis": "at 18° to its shortest bond (to O)", "isotope": "51V", "quadrupole_coupling_size_MHz": 2.19, "highest_NQR_line_MHz": 0.433}, "V3": {"Vzz_1e21_V_per_m2": 6.19, "asymmetry": 0.96, "Vzz_axis": "towards a neighbouring O", "isotope": "51V", "quadrupole_coupling_size_MHz": 7.79, "highest_NQR_line_MHz": 1.5}, "V4": {"Vzz_1e21_V_per_m2": 1.38, "asymmetry": 0.02, "Vzz_axis": "at 63° to its shortest bond (to O)", "isotope": "51V", "quadrupole_coupling_size_MHz": 1.73, "highest_NQR_line_MHz": 0.371}, "V5": {"Vzz_1e21_V_per_m2": 10.4, "asymmetry": 0.48, "Vzz_axis": "towards a neighbouring O", "isotope": "51V", "quadrupole_coupling_size_MHz": 13.1, "highest_NQR_line_MHz": 2.73}, "V6": {"Vzz_1e21_V_per_m2": 3.83, "asymmetry": 0.85, "Vzz_axis": "along a", "isotope": "51V", "quadrupole_coupling_size_MHz": 4.81, "highest_NQR_line_MHz": 0.952}, "O1": {"Vzz_1e21_V_per_m2": -2.24, "asymmetry": 0.12, "isotope": "17O", "quadrupole_coupling_size_MHz": 1.38, "highest_NQR_line_MHz": 0.414}, "O2": {"Vzz_1e21_V_per_m2": 3.84, "asymmetry": 0.59, "isotope": "17O", "quadrupole_coupling_size_MHz": 2.38, "highest_NQR_line_MHz": 0.673}, "O3": {"Vzz_1e21_V_per_m2": -3.44, "asymmetry": 0.78, "isotope": "17O", "quadrupole_coupling_size_MHz": 2.13, "highest_NQR_line_MHz": 0.585}, "O4": {"Vzz_1e21_V_per_m2": 2.65, "asymmetry": 0.37, "isotope": "17O", "quadrupole_coupling_size_MHz": 1.64, "highest_NQR_line_MHz": 0.48}, "O5": {"Vzz_1e21_V_per_m2": -3.16, "asymmetry": 0.55, "isotope": "17O", "quadrupole_coupling_size_MHz": 1.96, "highest_NQR_line_MHz": 0.557}, "O6": {"Vzz_1e21_V_per_m2": 1.15, "asymmetry": 0.66, "isotope": "17O", "quadrupole_coupling_size_MHz": 0.709, "highest_NQR_line_MHz": 0.199}, "O7": {"Vzz_1e21_V_per_m2": 0.58, "asymmetry": 0.63, "isotope": "17O", "quadrupole_coupling_size_MHz": 0.357, "highest_NQR_line_MHz": 0.1}, "O8": {"Vzz_1e21_V_per_m2": -2.31, "asymmetry": 0.18, "isotope": "17O", "quadrupole_coupling_size_MHz": 1.43, "highest_NQR_line_MHz": 0.426}, "O9": {"Vzz_1e21_V_per_m2": -1.15, "asymmetry": 0.6, "isotope": "17O", "quadrupole_coupling_size_MHz": 0.709, "highest_NQR_line_MHz": 0.201}, "O10": {"Vzz_1e21_V_per_m2": -5.68, "asymmetry": 0.83, "isotope": "17O", "quadrupole_coupling_size_MHz": 3.52, "highest_NQR_line_MHz": 0.956}, "O11": {"Vzz_1e21_V_per_m2": 1.94, "asymmetry": 0.88, "isotope": "17O", "quadrupole_coupling_size_MHz": 1.2, "highest_NQR_line_MHz": 0.324}, "O12": {"Vzz_1e21_V_per_m2": -4.42, "asymmetry": 0.8, "isotope": "17O", "quadrupole_coupling_size_MHz": 2.73, "highest_NQR_line_MHz": 0.747}, "O13": {"Vzz_1e21_V_per_m2": 3.82, "asymmetry": 0.4, "isotope": "17O", "quadrupole_coupling_size_MHz": 2.36, "highest_NQR_line_MHz": 0.689}, "O14": {"Vzz_1e21_V_per_m2": 2.33, "asymmetry": 0.97, "isotope": "17O", "quadrupole_coupling_size_MHz": 1.44, "highest_NQR_line_MHz": 0.383}, "O15": {"Vzz_1e21_V_per_m2": 3.14, "asymmetry": 0.85, "isotope": "17O", "quadrupole_coupling_size_MHz": 1.94, "highest_NQR_line_MHz": 0.526}}}, "structure": {"cell": {"a": 15.398, "b": 3.565, "c": 10.127, "beta": 111.76}, "sites": [["Mg", "2a", 0.0072, 0, -0.0266], ["V", "2a", 0.0982, 0, 0.7084], ["V", "2a", 0.2767, 0, 0.0164], ["V", "2a", 0.326, 0, 0.7146], ["V", "2a", 0.6438, 0, 0.4896], ["V", "2a", 0.6914, 0, 0.1788], ["V", "2a", 0.857, 0, 0.4787], ["O", "2a", 0.0939, 0, 0.869], ["O", "2a", 0.1688, 0, 0.5525], ["O", "2a", 0.2269, 0, 0.173], ["O", "2a", 0.253, 0, 0.8305], ["O", "2a", 0.3499, 0, 0.534], ["O", "2a", 0.3876, 0, 0.0817], ["O", "2a", 0.4308, 0, 0.8463], ["O", "2a", 0.5419, 0, 0.3761], ["O", "2a", 0.5749, 0, 0.0913], ["O", "2a", 0.6204, 0, 0.6739], ["O", "2a", 0.7153, 0, 0.3812], ["O", "2a", 0.7427, 0, 0.028], ["O", "2a", 0.805, 0, 0.6693], ["O", "2a", 0.8654, 0, 0.3277], ["O", "2a", 0.9847, 0, 0.6005]], "relaxed_in": "r²SCAN+U (U = 1 eV on V)", "starting_structure": "a calculated one from the Materials Project"}, "ground_state": {"method": "r²SCAN+U", "program": "dft", "energy_above_hull_meV_per_atom": 51, "magnetic_order": "ferromagnetic", "kind_of_order_is_decided_in_this_method": false}, "notes_on_the_results": {"notes": ["By Löwdin's projections, V3's d orbitals hold 3.18 electrons, and dxy + dx²−y² − (dxz + dyz)/2 − dz² is +0.20, with z along the axis of Vzz; V5's d orbitals hold 3.21 electrons, and dxy + dx²−y² − (dxz + dyz)/2 − dz² is +0.44, with z along the axis of Vzz; V6's d orbitals hold 3.22 electrons, and dxy + dx²−y² − (dxz + dyz)/2 − dz² is +0.08, with z along the axis of Vzz. These counts move charge from anions to cations, so they compare only between sites with like neighbours, and to about 0.03 electron. A positive imbalance makes Vzz more positive, but uneven p orbitals, which aren't counted, often outweigh it.", "At Mg, O1, O2, O3, O4, O5, O6, O7, O8, O9, O10, O11, O12, O13, O14 and O15, a coarser mesh of k-points may change the gradient by up to a quarter, or by 0.04 × 10²¹ V/m² where it is small.", "Where the asymmetry is near 1, Vzz's sign and axis say little.", "The remaining notes are on the crystal's structure and ground state.", "The magnetic order is undecided, since the lowest states are too close to rank with confidence.", "The electrons with a U may settle in several states, and this is the lowest that a search found in this cell.", "The ground state's Fermi level lies about 0.9 eV above a gap of about 0.9 eV, with 2 electrons between them for every 22 atoms.", "The crystal comes out as a metal with its U, which suits insulators: a U favours moments, and an order of charges or orbitals that would open a gap can be missed."]}, "run_times": {"this_property": ["r²SCAN+U single point with electric field gradients, 2 runs (22 atoms, spin-polarised): 2.3 min (400 k-points) and 3.8 min (875 k-points) on 16 vCPUs (AMD EPYC).", "r²SCAN+U single point (22 atoms, 640 k-points, spin-polarised): 3.9 min on 16 vCPUs (AMD EPYC).", "Together these used 2.7 vCPU-hours."]}}